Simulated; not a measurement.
{"formula": "RuRh3In4", "space_group": "P4/mmm", "property": "relaxed structure and formation energy", "method": {"name": "r²SCAN", "program": "dft", "known_error": "On alloys and other crystals with few anions or none in our tests, it missed measured formation enthalpies by 0.05 eV per atom and volumes by 1.5% on average. Its competing phases and elements may have used any of our builds. Put on one zero, their energies agreed within 0.13 meV per atom in nine of ten, but about one magnetic run in fifty ended in another state."}, "notes": ["A learned potential took the relaxation's first steps, and DFT finished it. No distortion of lower symmetry was looked for, except any that an order of spins or orbitals brings, so the crystal may be unstable against one.", "The hull is built from a list of measured and predicted phases of these elements, in the same method. Most of those were relaxed by a learned potential and then loosely by DFT, which in a few left the potential's cell as it was.", "In our tests the cohesive energies of 22 transition metals missed by 0.4 eV per atom on average, and a compound carries its elements' errors in proportion.", "The states at the Fermi level are averaged over about 0.1 eV.", "A label such as Rh1 counts that element's sites, in the structure's order.", "The formation energy is relative to hcp Ru, fcc Rh and tetragonal In.", "Our list of phases has no other structure of this formula, so none was compared."], "structure": {"cell": {"a": 3.208, "c": 12.762}, "sites": [["Ru", "1a", 0, 0, 0], ["Rh", "1b", 0, 0, 0.5], ["Rh", "2g", 0, 0, 0.2515], ["In", "2h", 0.5, 0.5, 0.1227], ["In", "2h", 0.5, 0.5, 0.3741]], "relaxed_in": "r²SCAN", "before_relaxation": {"source": "a calculated one from the Alexandria database", "space_group": "P4/mmm", "cell": {"a": 3.239, "c": 12.888}, "sites": [["Ru", "1a", 0, 0, 0], ["Rh", "1b", 0, 0, 0.5], ["Rh", "2g", 0, 0, 0.2514], ["In", "2h", 0.5, 0.5, 0.1224], ["In", "2h", 0.5, 0.5, 0.3739]]}}, "values": {"formation_energy_eV_per_atom": -0.408, "energy_above_hull_meV_per_atom": 31, "cohesive_energy_eV_per_atom": 4.43, "band_gap_eV": 0.0, "states_at_fermi_level_per_eV_per_atom": 0.27, "unenhanced_sommerfeld_coefficient_mJ_per_K2_per_mol_of_atoms": 0.63, "density_g_per_cm3": 10.99, "volume_Å3_per_atom": 16.42, "magnetic_order": "none", "dimensions_of_bonding": 3, "is_polar": false, "nearest_neighbours_Å": {"Rh–In": 2.76, "Ru–In": 2.76}, "neighbours": {"Ru": "8 In at 2.76 Å, 4 Ru at 3.21 Å and 2 Rh at 3.21 Å", "Rh1": "8 In at 2.78 Å and 6 Rh (2 at 3.17 and 4 at 3.21 Å)", "Rh2": "8 In (4 at 2.76 and 4 at 2.80 Å), 5 Rh (1 at 3.17 and 4 at 3.21 Å) and 1 Ru at 3.21 Å", "In1": "4 Ru at 2.76 Å, 4 Rh at 2.80 Å and 6 In (1 at 3.13 and 5 at 3.21 Å)", "In2": "8 Rh (4 at 2.76 and 4 at 2.78 Å) and 6 In at 3.21 Å"}, "lowest_mixture_of_other_formulas": [{"formula": "Rh5In6", "space_group": "P-3m1", "share_of_atoms": 0.825, "formation_energy_eV_per_atom": -0.512, "structure_is_from": "our own calculations"}, {"formula": "Ru", "share_of_atoms": 0.108}, {"formula": "RuIn3", "space_group": "P4_2/mnm", "share_of_atoms": 0.067, "formation_energy_eV_per_atom": -0.243, "structure_is_from": "the Materials Project"}], "energy_above_that_mixture_meV_per_atom": 31}, "notes_on_the_results": {"notes": ["No lower state came from starting with parallel or opposed spins."]}, "run_times": {"relaxation_and_ground_state": ["The learned potential PET-MAD, first guess at the structure, which DFT may not use (8 atoms): 12 s on 4 vCPUs (Intel Xeon).", "r²SCAN single point, 9 runs: from 7 s (8 atoms, 256 k-points, light settings) to 27 s (16 atoms, 128 k-points, spin-polarised, light settings) on 4 vCPUs (AMD EPYC), summing to 2.2 min.", "r²SCAN single point (16 atoms, 128 k-points, spin-polarised, light settings): 11 s on 16 vCPUs (AMD EPYC).", "r²SCAN relaxation (8 atoms, 256 k-points, 5 steps): 19 s on 4 vCPUs (AMD EPYC).", "r²SCAN single point with band energies (8 atoms, 324 k-points, bands at 175 k-points): 18 s on 4 vCPUs (AMD EPYC).", "Together these used 15 vCPU-minutes."]}}